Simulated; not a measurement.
{"formula": "La2ZnTi3O10", "space_group": "I-4m2", "property": "dielectric response", "method": {"name": "r²SCAN perturbation theory, at 0 K", "program": "dft", "known_error": "In our tests against measurements, in r²SCAN, electronic permittivities over 5, in transition metals' compounds, were typically 16% too high (12 crystals), and static ones over 40 were from 6 to 130% too high, the largest worst (8, mostly measured at room temperature)."}, "notes": ["The indices and the reflectance, at normal incidence, hold well below the gap and above the vibrations, and the polarisability is by Clausius and Mossotti's relation. A single permittivity is a mean over directions, and the single index and the reflectance follow from the mean electronic permittivity. The principal indices are listed lowest first, and the birefringence is their spread.", "Tensors have x along a and y in the plane of a and b, and a Born tensor is that of the atom at its site's listed position, with a row for each direction of the field. An element's sites are numbered in the structure's order.", "The listed frequencies are harmonic, at Γ and transverse, with each degenerate set given once. Stability away from Γ wasn't calculated.", "The static permittivity is for a cell that keeps its shape, so it leaves out any part from a piezoelectric strain.", "The remaining notes are on the crystal's structure and ground state.", "The gap in r²SCAN is typically 20 to 30% too narrow, by our tests."], "structure": {"cell": {"a": 3.822, "c": 26.933}, "sites": [["La", "4e", 0, 0, 0.4196], ["Zn", "2c", 0, 0.5, 0.25], ["Ti", "2a", 0, 0, 0], ["Ti", "4e", 0, 0, 0.1574], ["O", "4e", 0, 0, 0.0719], ["O", "4e", 0, 0, 0.2236], ["O", "4f", 0, 0.5, 0.0008], ["O", "4f", 0, 0.5, 0.1435], ["O", "4f", 0, 0.5, 0.6401]], "relaxed_in": "r²SCAN", "starting_structure": "a calculated one from the Materials Project"}, "values": {"static_permittivity": 81.9, "electronic_permittivity": 5.28, "ionic_permittivity": 76.6, "refractive_index": 2.3, "principal_refractive_indices": [2.248, 2.322, 2.322], "birefringence": 0.075, "reflectance_below_the_gap": 0.155, "electronic_polarisability_Å3_per_formula_unit": 27.6, "static_permittivity_tensor": [[107, 0, 0], [0, 107, 0], [0, 0, 31.9]], "electronic_permittivity_tensor": [[5.39, 0, 0], [0, 5.39, 0], [0, 0, 5.05]], "born_charges_e": [{"site": "La", "mean": 4.18, "tensor": [[4.47, 0, 0], [0, 4.28, 0], [0, 0, 3.78]]}, {"site": "Zn", "mean": 2.49, "tensor": [[2.32, 0, 0], [0, 2.32, 0], [0, 0, 2.82]]}, {"site": "Ti1", "mean": 6.34, "tensor": [[6.85, 0, 0], [0, 6.85, 0], [0, 0, 5.33]]}, {"site": "Ti2", "mean": 5.7, "tensor": [[5.67, 0, 0], [0, 6.0, 0], [0, 0, 5.41]]}, {"site": "O1", "mean": -2.92, "tensor": [[-2.54, 0, 0], [0, -2.56, 0], [0, 0, -3.66]]}, {"site": "O2", "mean": -2.3, "tensor": [[-0.96, 0, 0], [0, -1.92, 0], [0, 0, -4.03]]}, {"site": "O3", "mean": -3.15, "tensor": [[-2.12, 0, 0], [0, -5.5, 0], [0, 0, -1.82]]}, {"site": "O4", "mean": -3.01, "tensor": [[-2.05, 0, 0], [0, -5.0, 0], [0, 0, -1.98]]}, {"site": "O5", "mean": -2.91, "tensor": [[-4.65, 0, 0], [0, -2.3, 0], [0, 0, -1.79]]}], "infrared_active_frequencies_cm-1": [63, 77, 95, 111, 144, 170, 182, 188, 223, 224, 245, 260, 278, 301, 308, 397, 408, 472, 546, 559, 570, 617, 791], "permittivity_that_each_adds": [0.35, 42.7, 5.72, 5.37, 0.26, 0.75, 0.85, 2.46, 0.4, 10.3, 1.77, 0.14, 1.86, 0.01, 0.0, 1.75, 0.27, 0.1, 0.24, 0.18, 0.4, 0.58, 0.08], "other_optical_frequencies_cm-1": [114, 209, 222, 304, 508, 658, 837], "highest_polar_longitudinal_frequency_cm-1": 842}, "ground_state": {"method": "r²SCAN", "program": "dft", "energy_above_hull_meV_per_atom": 45, "magnetic_order": "none"}, "notes_on_the_results": {"notes": ["Of the 76.6 that the ions add to the mean permittivity, 42.7 comes from the vibration at 77 cm⁻¹ (kinetic energy 53% O and 36% La) and 10.3 from that at 224 cm⁻¹ (74% O and 26% Ti). The lowest vibration that adds 0.1 or more is at 63 cm⁻¹ (70% La and 14% Ti), and adds 0.35. The polar vibrations' mean frequency, weighted by what each adds and taken over inverse squares, is 94 cm⁻¹.", "The lowest optical vibration's kinetic energy is 70% La and 14% Ti, and the highest one's 73% O and 27% Ti."]}, "run_times": {"this_property": ["r²SCAN DFPT Γ-point phonons, permittivity and Born charges with their ground state (16 atoms, 81 k-points, further k-points of its own for the field's response): 29 s on 16 vCPUs (AMD EPYC).", "r²SCAN DFPT Γ-point phonons with their ground state (16 atoms, 288 k-points): 2.4 min on 16 vCPUs (Intel Xeon).", "Together these used 46 vCPU-minutes."]}}